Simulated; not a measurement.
{"formula": "Li3CuF7", "space_group": "Cm", "property": "electric field gradients and quadrupole couplings", "method": {"name": "r²SCAN", "program": "dft", "known_error": "In our tests on 74 crystals, none a known magnet or with a U, 83 quadrupole couplings lay typically 10% from the measured ones, but small ones can be far off, and in four salts with nearly degenerate d orbitals Fe's Mössbauer splittings were mostly 1.6 to 3 times too large."}, "notes": ["The gradients are for atoms at rest. Vzz is the tensor's principal value of largest size. A coupling is the size of eQVzz/h, for the isotope's tabulated quadrupole moment Q (Stone, IAEA, INDC(NDS)-0833, 2021). A site's number counts its element's sites in the structure's order.", "The gradients are those of the magnetic state, whose order, uneven filling of the orbitals or slight distortion can give a site a gradient or an asymmetry that the structure's symmetry forbids. Where it makes a site's atoms differ, the largest is given. An NQR line leaves out the hyperfine field of that order, which would split it.", "The remaining notes are on the crystal's structure and ground state.", "r²SCAN can choose the wrong magnetic order, or give one to a crystal that really has none."], "caution": "Some of these results are doubtful; see the notes after them.", "values": {"sites": {"Li1": {"Vzz_1e21_V_per_m2": 0.128, "asymmetry": 0.45, "isotope": "7Li", "quadrupole_coupling_size_MHz": 0.124, "highest_NQR_line_MHz": 0.064}, "Li2": {"Vzz_1e21_V_per_m2": 0.127, "asymmetry": 0.78, "isotope": "7Li", "quadrupole_coupling_size_MHz": 0.123, "highest_NQR_line_MHz": 0.067}, "Cu": {"Vzz_1e21_V_per_m2": -9.19, "asymmetry": 0.02, "Vzz_axis": "towards a neighbouring F", "isotope": "63Cu", "quadrupole_coupling_size_MHz": 48.9, "highest_NQR_line_MHz": 24.4}, "F1": {"Vzz_1e21_V_per_m2": -5.51, "asymmetry": 0.82}, "F2": {"Vzz_1e21_V_per_m2": 16.5, "asymmetry": 0.03}, "F3": {"Vzz_1e21_V_per_m2": 13.4, "asymmetry": 0.04}, "F4": {"Vzz_1e21_V_per_m2": 25.2, "asymmetry": 0.11}, "F5": {"Vzz_1e21_V_per_m2": 19.5, "asymmetry": 0.19}}}, "structure": {"cell": {"a": 7.294, "b": 6.627, "c": 5.248, "beta": 109.46}, "sites": [["Li", "2a", 0, 0, 0], ["Li", "4b", 0.1372, 0.2339, 0.532], ["Cu", "2a", 0.4861, 0, 0.8778], ["F", "2a", 0.0279, 0, 0.3556], ["F", "2a", 0.2256, 0, 0.879], ["F", "2a", 0.7238, 0, 0.7917], ["F", "4b", 0.0601, 0.3084, 0.1287], ["F", "4b", 0.412, 0.1954, 0.6218]], "relaxed_in": "r²SCAN", "starting_structure": "a calculated one from the Alexandria database"}, "ground_state": {"method": "r²SCAN", "program": "dft", "energy_above_hull_meV_per_atom": 73, "magnetic_order": "antiferromagnetic", "kind_of_order_is_decided_in_this_method": false}, "notes_on_the_results": {"notes": ["By Löwdin's projections, Cu's d orbitals hold 8.73 electrons, and dxy + dx²−y² − (dxz + dyz)/2 − dz² is −0.24, with z along the axis of Vzz. These counts move charge from anions to cations, so they compare only between sites with like neighbours, and to about 0.03 electron. A positive imbalance makes Vzz more positive, but uneven p orbitals, which aren't counted, often outweigh it.", "Where the asymmetry is near 1, Vzz's sign and axis say little.", "The remaining notes are on the crystal's structure and ground state.", "The magnetic order is undecided, since the lowest states are too close to rank with confidence.", "Without a U, the gap in r²SCAN of a compound with moments on an open d shell can be several times too narrow."]}, "run_times": {"this_property": ["r²SCAN single point with electric field gradients (22 atoms, 160 k-points, spin-polarised): 39 s on 16 vCPUs (Intel Xeon).", "r²SCAN single point (22 atoms, 160 k-points, spin-polarised): 23 s on 16 vCPUs (AMD EPYC).", "Together these used 17 vCPU-minutes."]}}